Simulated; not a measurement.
{"formula": "SrCaB12", "space_group": "P4/mmm", "property": "relaxed structure and formation energy", "method": {"name": "r²SCAN", "program": "dft", "known_error": "On alloys and other crystals with few anions or none in our tests, it missed measured formation enthalpies by 0.05 eV per atom and volumes by 1.5% on average. Its competing phases and elements may have used any of our builds. Put on one zero, their energies agreed within 0.13 meV per atom in nine of ten, but about one magnetic run in fifty ended in another state."}, "notes": ["A learned potential took the relaxation's first steps, and DFT finished it. No distortion of lower symmetry was looked for, except any that an order of spins or orbitals brings, so the crystal may be unstable against one.", "The hull is built from a list of measured and predicted phases of these elements, in the same method. Most of those were relaxed by a learned potential and then loosely by DFT, which in a few left the potential's cell as it was.", "A label such as B1 counts that element's sites, in the structure's order.", "The formation energy is relative to fcc Sr (ferromagnetic in r²SCAN, unlike the real metal; the moments lower that metal by about 8 meV per Sr atom), fcc Ca and α-rhombohedral B."], "caution": "Some of these results are doubtful; see the notes after them.", "structure": {"cell": {"a": 4.163, "c": 8.326}, "sites": [["Sr", "1a", 0, 0, 0], ["Ca", "1b", 0, 0, 0.5], ["B", "2h", 0.5, 0.5, 0.1024], ["B", "2h", 0.5, 0.5, 0.3997], ["B", "8t", 0.2027, 0.5, 0.252]], "relaxed_in": "r²SCAN", "before_relaxation": {"source": "a calculated one, made by putting other elements into a structure from the Materials Project or the Crystallography Open Database and relaxing it with the learned potential PET-OMat", "space_group": "P4/mmm", "cell": {"a": 4.171, "c": 8.344}, "sites": [["Sr", "1a", 0, 0, 0], ["Ca", "1b", 0, 0, 0.5], ["B", "2h", 0.5, 0.5, 0.102], ["B", "2h", 0.5, 0.5, 0.3999], ["B", "8t", 0.202, 0.5, 0.2519]]}}, "values": {"formation_energy_eV_per_atom": -0.501, "energy_above_hull_meV_per_atom": 0, "cohesive_energy_eV_per_atom": 6.09, "band_gap_eV": 0.0, "states_at_fermi_level_per_eV_per_atom": 0.012, "unenhanced_sommerfeld_coefficient_mJ_per_K2_per_mol_of_atoms": 0.03, "density_g_per_cm3": 2.96, "volume_Å3_per_atom": 10.31, "magnetic_order": "none", "dimensions_of_bonding": 3, "is_polar": false, "nearest_neighbours_Å": {"B–B": 1.67, "Ca–B": 3.05, "Sr–B": 3.06}, "neighbours": {"Sr": "24 B (8 at 3.06 and 16 at 3.07 Å)", "Ca": "24 B (16 at 3.05 and 8 at 3.06 Å)", "B1": "5 B (1 at 1.71 and 4 at 1.76 Å) and 4 Sr at 3.06 Å", "B2": "5 B (1 at 1.67 and 4 at 1.74 Å) and 4 Ca at 3.06 Å", "B3": "5 B at 1.69 to 1.76 Å, 2 Ca at 3.05 Å and 2 Sr at 3.07 Å"}, "lowest_mixture_of_other_formulas": [{"formula": "SrCa2B18", "space_group": "P4/mmm", "share_of_atoms": 0.75, "formation_energy_eV_per_atom": -0.493, "structure_is_by_analogy": true}, {"formula": "SrB6", "space_group": "Pm-3m", "share_of_atoms": 0.25, "formation_energy_eV_per_atom": -0.527, "structure_is_from": "the Materials Project"}], "energy_above_that_mixture_meV_per_atom": 0}, "notes_on_the_results": {"notes": ["The states at the Fermi level are averaged over about 0.1 eV. The mesh of k-points doesn't resolve so few, so they and the Sommerfeld coefficient are only rough.", "Another structure of this formula, one from Alexandria in space group Fm-3m, lies 1 meV per atom above the crystal, which counts as a tie, and has nearly the same volume.", "No moments survive from a start with parallel spins.", "Any gap is under 0.05 eV, as the valence and conduction bands touch or nearly do.", "Its bands, in r²SCAN, touch or overlap only slightly, and that functional can close a real gap."]}, "run_times": {"relaxation_and_ground_state": ["The learned potential PET-MAD, first guess at the structure, which DFT may not use (14 atoms): 13 s on 4 vCPUs (AMD EPYC).", "r²SCAN single point (14 atoms, 64 k-points, spin-polarised): 9 s on 4 vCPUs (AMD EPYC).", "r²SCAN relaxation, 3 runs (14 atoms): from 6 s (576 k-points, 2 steps) to 13 s (294 k-points, 5 steps) on 16 vCPUs (AMD EPYC), summing to 28 s.", "r²SCAN single point, 2 runs (14 atoms, 216 k-points, light settings): 7 s and 10 s (spin-polarised) on 4 vCPUs (AMD EPYC).", "r²SCAN single point with band energies, 2 runs (14 atoms, 294 k-points): 7 s (bands at 160 k-points) and 8 s (bands at 468 k-points) on 16 vCPUs (AMD EPYC).", "r²SCAN single point with band energies, 2 runs (14 atoms, 294 k-points): 10 s (bands at 23 k-points) and 11 s (bands at 21 k-points) on 4 vCPUs (AMD EPYC).", "Together these used 15 vCPU-minutes."]}}